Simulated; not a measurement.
{"formula": "Ti4PdCu", "space_group": "Cmmm", "property": "plasma frequency and Fermi velocity", "method": {"name": "r²SCAN", "program": "The DFT code and BoltzTraP2 26.3.1", "known_error": "In our tests on 28 metals, its plasma frequencies missed the measured ones by 13% in the median and were mostly too high, most of all in the magnets Fe and FeSn, at 1.7 and 2.6 times the measured."}, "notes": ["BoltzTraP2 interpolated the bands from 347 irreducible k-points. The sums over the Fermi surface are at 300 K, without spin–orbit coupling. The plasma frequency is Drude's, unscreened. All electrons are taken to have one mean free path λ, which isn't calculated. Correlations that make electrons heavier are left out."], "values": {"plasma_frequency_eV": 3.62, "rms_fermi_velocity_1e5_m_per_s": 3.57, "resistivity_times_mean_free_path_1e-16_ohm_m2": 15.2, "lowest_plasma_frequency_eV": 3.41, "highest_plasma_frequency_eV": 3.87, "resistivity_times_mean_free_path_along_best_axis_1e-16_ohm_m2": 12.8, "resistivity_times_mean_free_path_along_worst_axis_1e-16_ohm_m2": 17.4}, "structure": {"cell": {"a": 4.138, "b": 10.972, "c": 4.136}, "sites": [["Ti", "4i", 0, 0.337, 0], ["Ti", "4j", 0, 0.1645, 0.5], ["Pd", "2a", 0, 0, 0], ["Cu", "2c", 0.5, 0, 0.5]], "relaxed_in": "r²SCAN", "starting_structure": "a calculated one from the Open Quantum Materials Database"}, "ground_state": {"method": "r²SCAN", "program": "dft", "energy_above_hull_meV_per_atom": 10, "magnetic_order": "none"}, "notes_on_the_results": {"notes": ["The plasma frequency is 3.87 eV along b, 3.58 along a and 3.41 along c, with a root mean square of 3.62. On their own k-mesh, these sums have 0.62 states per eV and atom at the Fermi level.", "The resistivity times λ is 12.8 × 10⁻¹⁶ Ω m² along b, 16.2 along a and 17.4 along c, with a harmonic mean of 15.2."]}, "run_times": {"this_property": ["r²SCAN single point with band energies, 2 runs (6 atoms, 480 k-points): 17 s (bands at 156 k-points) and 26 s (bands at 320 k-points) on 4 vCPUs (AMD EPYC).", "r²SCAN single point with band energies (6 atoms, 480 k-points, bands at 347 k-points): 8 s on 16 vCPUs (AMD EPYC).", "BoltzTraP2, band interpolation and Boltzmann transport, 2 runs (6 atoms, 6 bands): 5 s (347 irreducible k-points) and 6 s (156 irreducible k-points) on 4 vCPUs (AMD EPYC).", "Together these used 5.7 vCPU-minutes."]}}